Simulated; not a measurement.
{"formula": "LiVI4", "space_group": "P-1", "property": "refractive index and optical absorption", "method": {"name": "r²SCAN+U+rVV10 by independent particles, moved to HSE06's gap, without excitons, local fields, phonons or spin–orbit coupling", "program": "dft", "known_error": "In our test on PbTe, whose gap spin–orbit coupling nearly closes, this method falsely made it a solar cell of 28% efficiency."}, "notes": ["In a magnet one shift for all transitions is crude, and those within an ion's own shell, which colour many such crystals, are missing. Local fields would lower the index and the absorption most for light polarised perpendicular to its layers. In our tests on four layered semiconductors, that index less the one within the layers was 0.2 to 0.6 too high, so a large birefringence may be half the real one, and a small one many times too small or of the wrong sign. If p, d or f levels of I form a band edge, spin–orbit coupling mixes them, which can brighten a weak or forbidden transition, though not one that parity forbids, and can shrink the spread between polarisations.", "HSE06 can hold up moments and open a false gap in a compound that is really a metal, as many with one d electron or a mixed valence are.", "The onsets share the error of HSE06's gap. In our tests on 44 magnetic insulators of 3d metals, HSE06 missed the measured gap, mostly an edge of absorption, by 0.7 eV on average, and was usually too wide.", "Coordinates of k are in the reciprocal axes of the conventional cell.", "The remaining notes are on the crystal's structure and ground state.", "In our tests on five chlorides and bromides, the gap in r²SCAN with a U was up to 1.5 eV too narrow.", "With spin–orbit coupling a gap in r²SCAN+U+rVV10 is usually too narrow, so it needn't be nearer the real one than the gap without.", "r²SCAN+U+rVV10 can choose the wrong magnetic order, or give one to a crystal that really has none.", "With a U, an order of the d orbitals can distort a crystal far more than it really does."], "caution": "Some of these results are doubtful; see the notes after them.", "structure": {"cell": {"a": 4.059, "b": 6.681, "c": 7.088, "alpha": 89.21, "beta": 89.88, "gamma": 89.1}, "sites": [["Li", "1a", 0, 0, 0], ["V", "1f", 0.5, 0, 0.5], ["I", "2i", 0.0008, 0.2388, 0.6546], ["I", "2i", 0.4902, 0.2429, 0.183]], "relaxed_in": "r²SCAN+U+rVV10 (U = 1 eV on V)", "starting_structure": "a calculated one from the Alexandria database"}, "values": {"refractive_index_at_long_wavelengths": 2.38, "electronic_permittivity": 5.65, "refractive_index_at_589_nm": 2.11, "refractive_index_at_589_nm_by_polarisation": {"at 48° from c": 2.01, "at 39° from a": 2.08, "at 42° from b": 2.27}, "birefringence_at_long_wavelengths": 0.28, "birefringence_at_589_nm": 0.264, "abbe_number": null, "onset_of_direct_absorption_at_1_per_μm_eV": 1.67, "onset_above_band_gap_eV": 0.29, "onset_of_direct_absorption_at_10_per_μm_eV": 1.78, "direct_absorption_at_589_nm_per_μm": 8.1, "efficiency_of_an_ideal_solar_cell_0.5_μm_thick_by_direct_absorption_percent": 23.3}, "ground_state": {"method": "r²SCAN+U+rVV10", "program": "dft", "energy_above_hull_meV_per_atom": 9, "magnetic_order": "ferromagnetic", "kind_of_order_is_decided_in_this_method": false}, "notes_on_the_results": {"notes": ["Spin–orbit coupling takes much of r²SCAN+U+rVV10's gap, so this spectrum, which lacks it, may be far from the real one.", "Every transition is moved up by 0.76 eV, which makes the least direct gap 1.65 eV, as in HSE06. The band gap in HSE06 is 1.38 eV, and without phonons nothing is absorbed between the two.", "The transition across r²SCAN+U+rVV10's least direct gap, at the zone-boundary point k = (0, 0, 0.5), is weak: its Kane energy 2|p|²/m is 0.18 eV, as a mean over polarisations. The first transition at that point whose mean Kane energy is 1 eV or more lies 2.46 eV higher.", "Some polarisation reaches 1 per μm at 1.65 eV, and at 1.75 eV all of them do, a spread of 0.10 eV. The first polarisation lies at 44° from c and the last at 47° from b, 84° apart.", "Up to 9 eV, the mean ε₂, smoothed by 0.1 eV, has peaks of 3.7 at 1.9 eV, 2.4 at 2.9 eV, 3.6 at 3.5 eV and 3.9 at 4.6 eV.", "Light of 589 nm lies above the direct gap, so the index there is the real part of a complex one, which we haven't tested and which can change fast with the wavelength. The mean index doesn't rise from 656 nm to 486, where it is 2.61 and 2.53, so it has no Abbe number.", "Sunlight (AM1.5G) offers 33.6 mA/cm² above the band gap of 1.38 eV, of which a film 500 nm thick on a mirror, with no reflection at its front, absorbs 23.5 by direct transitions. With only the radiative loss of a perfect absorber with that gap, a film's efficiency would be 23.3%.", "Spin–orbit coupling, which is left out, narrows the band gap by an estimated 0.28 eV, and may move the onsets by as much. The absorption at 589 nm could then be much stronger.", "The remaining notes are on the crystal's structure and ground state.", "The crystal's relaxation began in space group P2/m with 6 atoms in the primitive cell, and didn't keep that symmetry.", "The magnetic order is undecided, since the lowest states are too close to rank with confidence.", "The gap depends on the order: in r²SCAN+U+rVV10 and on the same k-points, another state, with opposed spins and no net moment, has a gap that is 0.07 eV wider."]}, "run_times": {"this_property": ["HSE06 single point with band energies (6 atoms, 40 k-points, bands at 6 k-points, spin-polarised): 64 s on 16 vCPUs (Intel Xeon).", "r²SCAN+U+rVV10 single point with independent-particle optics (6 atoms, 216 k-points, 108-point k-mesh for the optics, 82 bands, k·p interpolation between the k-points, spin-polarised): 33 s on 16 vCPUs (Intel Xeon).", "r²SCAN+U+rVV10 single point with independent-particle optics (6 atoms, 216 k-points, 1 k-point for the optics, 16 empty bands, spin-polarised): 60 s on 16 vCPUs (Intel Xeon).", "Together these used 42 vCPU-minutes."]}}